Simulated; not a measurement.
{"formula": "Bi2W2O9", "space_group": "Pbcn", "property": "point defect", "of": {"defect": "O vacancy", "site": ["O", "8d", 0.2498, 0.012, 0.4141]}, "method": {"name": "r²SCAN supercell at one k-point, searched from several starting structures in PBEsol, corrected for its size, and set against HSE06's band edges", "program": "VASP 6.6.1, with our DFT code for the band edges and the permittivity, and pydefect 0.10.1 for the correction", "known_error": "Seven anion vacancies' levels were 0.6 eV from measured ones on average; formation energies were 0.5 eV off for Schottky and Frenkel pairs, nearly all in halides, and a like calculation of neutral oxygen vacancies was 0.8 eV off."}, "notes": ["In such a compound of Bi and W, HSE06's gap may be too wide as well as too narrow, and the levels' depths err with it. The edges' error also passes into the formation energies of charged states, and of those with a shallow or localised carrier."], "caution": "Some of these results are doubtful; see the notes after them.", "structure": {"cell": {"a": 23.836, "b": 5.436, "c": 5.458}, "sites": [["Bi", "8d", 0.1963, 0.2282, 0.1342], ["W", "8d", 0.0764, 0.2543, 0.6666], ["O", "4c", 0, 0.6911, 0.25], ["O", "8d", 0.0655, 0.0424, 0.4254], ["O", "8d", 0.0879, 0.4694, 0.9937], ["O", "8d", 0.1515, 0.1809, 0.7268], ["O", "8d", 0.2498, 0.012, 0.4141]], "relaxed_in": "r²SCAN", "starting_structure": "a measured one from the Crystallography Open Database"}, "values": {"host_band_gap_eV": 3.57, "stable_charges": [2, 0], "further_charges_may_be_stable": true, "transition_levels": [{"charges": "+2/0", "above_valence_band_eV": 2.81, "below_conduction_band_eV": 0.76}], "formation_energy_with_fermi_level_at_valence_band_top_eV": {"+2": -4.08, "+1": -1.04, "0": 1.53}, "formation_energy_with_fermi_level_in_mid_gap_eV": -0.52, "growth_for_these_energies": {"favours_the_defect": "most", "chemical_potentials_from_elements_at_0_K_eV": {"O": -2.47}, "in_equilibrium_with": ["elemental Bi", "solid WO₃ from the Materials Project"]}, "opposite_growth": {"chemical_potentials_from_elements_at_0_K_eV": {"O": -1.1}, "in_equilibrium_with": ["O₂ gas at 1000 K and 1 bar"], "adds_to_formation_energy_eV": 1.37}, "capture_of_a_carrier": {"charge_before": 0, "captures": "hole", "zero_phonon_line_eV": 2.57, "relaxation_energy_eV": 0.92, "mean_phonon_energy_meV": 47, "huang_rhys_factor": null, "classical_barrier_to_nonradiative_capture_eV": 0.74, "emission_peak_if_radiative_eV": 1.65, "emission_width_at_300_K_eV": 0.58}}, "ground_state": {"method": "r²SCAN", "program": "our DFT code", "energy_above_hull_meV_per_atom": 0, "magnetic_order": "none"}, "notes_on_the_results": {"notes": ["Charges from +2 to 0 were calculated, in a supercell of 208 atoms whose images lie 10.9 Å apart. There, at one mean-value k-point, away from Γ, VASP relaxed nine defect structures with PBEsol, and then, with r²SCAN, the best at each charge that the defect held. A relaxation stops, often at its first step in the second functional, once it is predicted to gain under 4 meV more in the first or 8 meV in the second, and that gain is counted. One that runs out of steps may have up to 50 meV left. The size correction (after Kumagai and Oba) uses a static permittivity of 31 to 56 by axis. Of three sites it is on the one that is lowest at a charge of +2, by 0.59 and 0.92 eV in PBEsol. Its other charges were started only there, and on another site its levels may differ. Of the nine sites that O has, only three were calculated.", "Aligned by the mean electrostatic potential, HSE06's valence-band top lies 0.51 eV below r²SCAN's, and its conduction-band bottom 0.33 eV above r²SCAN's, whose gap is 2.73 eV with the supercell's settings. These values leave out spin–orbit coupling, which narrows the ground state's gap by 0.09 eV. Unless it is said below, a deep level stays put while those edges move, so its depth changes by that edge's shift.", "The level (+2/0) takes more than one electron at once (negative U), and there the charge +1 lies 0.23 eV higher.", "At a charge of +2, its 4 nearest Bi (at first 2.18 to 2.52 Å away) move by 0.2 to 0.4 Å outwards. At a charge of 0, its 4 nearest Bi (at first 2.18 to 2.52 Å away) move by up to 0.2 Å outwards and 0.2 Å inwards.", "At a charge of 0 the defect can capture a hole from the valence-band top, which frees 2.57 eV. The atoms then move, by 6.2 amu^½ Å in mass-weighted distance, and give 0.92 eV to phonons, so the emission peaks at 1.65 eV. Of that relaxation, 0.15 eV is the correction for the cell's size, mostly for the ions' polarisation beyond it. The motion and its forces are only those within the cell. By the forces that set off that motion, the phonons' mean energy is 47 meV, and so the Huang–Rhys factor is 20. That makes the band 0.49 eV wide at half its height in the cold, and 0.58 eV at 300 K. The two states' parabolas cross 0.74 eV up, which is the classical barrier to capture without light. Any error in HSE06's gap passes into these energies. This capture is at the level (+1/0), 2.57 eV above the valence-band top and 0.99 eV below the conduction-band bottom. That isn't among the levels above, since the state at a charge of +1 misses being stable by 0.23 eV where it comes nearest. In that state, with one unpaired electron and 49% of the atoms' spin on one Bi, its 4 nearest Bi (at first 2.18 to 2.52 Å away) move by up to 0.2 Å outwards. Stiff modes rule the phonons' mean energy, and far softer ones the atoms' motion, so that Huang–Rhys factor can't be trusted. The hole is taken from its band's edge, though by this method it first traps itself in this crystal, by 0.36 eV, which would lower the zero-phonon line by as much. In our tests in GaN, this method's emission peaks were 0.15 to 0.9 eV too low.", "No run was made at a negative charge, since the search stops where PBEsol shows no level of the defect's own for more electrons, so such a state isn't ruled out.", "O₂ is taken as no richer than at 1000 K and 1 bar, and all else is at 0 K. With the Fermi level less than 2.04 eV above the valence-band top its energy is below zero, so it would form until it had pushed the Fermi level back.", "The remaining notes are on the crystal's structure and ground state.", "The crystal's relaxation began in space group Pna2_1 with 52 atoms in the primitive cell, and ended within 0.03 Å of the higher symmetry of space group Pbcn.", "Without spin–orbit coupling, a wide gap in r²SCAN of an oxide of Bi is typically within about 10% of the measured edge of absorption."]}, "run_times": {"this_property": ["Our DFT code, r²SCAN single point (52 atoms, 18 k-points): 45 s on 4 vCPUs (AMD EPYC).", "Our DFT code, r²SCAN single point (52 atoms, 50 k-points): 35 s on 16 vCPUs (AMD EPYC).", "Our DFT code, HSE06 single point with band energies (52 atoms, 18 k-points, bands at 4 k-points): 6.8 min on 32 vCPUs (AMD EPYC).", "Our DFT code, r²SCAN single point with band energies (52 atoms, 30 k-points, bands at 4 k-points): 36 s on 16 vCPUs (AMD EPYC).", "Our DFT code, r²SCAN DFPT Γ-point phonons, permittivity and Born charges with their ground state (52 atoms, 24 k-points, further k-points of its own for the field's response): 12 min on 16 vCPUs (AMD EPYC).", "pydefect, finite-size charge corrections, 13 runs: 3 to 8 s each on 4 vCPUs, summing to 64 s.", "Its runs, timed or not, include those on the perfect crystal, and any on an element, but not those behind its hull of competing phases."]}}